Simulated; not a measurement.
{"formula": "NiUCl6", "space_group": "C2/m", "property": "magnetic ground state among collinear orders", "method": {"name": "r²SCAN+U+rVV10 (U = 2.4 eV on Ni)", "program": "dft", "known_error": "On oxides and halides with a U in our tests, it told rightly whether a magnet has a net moment or is an antiferromagnet in 158 of 184, missed measured ordered moments by 0.3 μB on average, and gave an order to 10 of 11 that really have none."}, "notes": ["The moments are spins alone, and a site's is that within a sphere whose radius is about 0.4 of its atom's shortest bond.", "A label such as Cl1 counts that element's sites, in the structure's order.", "The values with spin–orbit coupling rest on a further run, with no atom moved and the spins started along c. All the others leave it out. A small change in an actinide's spin doesn't show that the coupling matters little.", "A partly filled 5f shell has several states in r²SCAN, and a calculation can end in one that is up to 0.1 eV per atom above the lowest, with another gap and another ranking of the magnetic orders. In our tests against measurement, r²SCAN bound uranium's fluorides and chlorides too strongly, by 0.06 to 0.24 eV per atom, and most at its highest valences.", "The moments on uranium are the spins alone, without the orbital moment, which opposes the spin and is usually as large or larger. The real moments on uranium, and their order, may be quite different, or they may vanish.", "The fillings of the 5f orbitals in these states weren't compared, so some of the difference between them may not be a coupling of the spins.", "r²SCAN puts the filled 5f levels of uranium too high and the empty ones too low, so the real gap may be much wider than r²SCAN's, as it was by 1.5 to 2 eV in our tests of three dioxides.", "With spin–orbit coupling a gap in r²SCAN+U+rVV10 is usually too narrow, so it needn't be nearer the real one than the gap without."], "caution": "Some of these results are doubtful; see the notes after them.", "structure": {"cell": {"a": 6.286, "b": 10.861, "c": 6.209, "beta": 107.66}, "sites": [["Ni", "2a", 0, 0, 0], ["U", "2d", 0, 0.5, 0.5], ["Cl", "4i", 0.2466, 0, 0.7633], ["Cl", "8j", 0.2235, 0.1584, 0.2351]], "relaxed_in": "r²SCAN+U+rVV10 (U = 2.4 eV on Ni)", "starting_structure": "a calculated one from the Alexandria database"}, "values": {"magnetic_order": "ferrimagnetic", "kind_of_order_is_decided_in_this_method": true, "net_moment_μB_per_formula_unit": 0.0, "site_moments_μB": {"Ni": 1.68, "U": -1.85, "Cl1": 0.04, "Cl2": 0.06}, "with_spin_orbit": {"sizes_of_spin_moments_μB": {"Ni": 1.67, "U": 1.72}, "net_spin_moment_μB_per_formula_unit": 0.11}, "without_it_on_the_same_k_points": {"sizes_of_spin_moments_μB": {"Ni": 1.67, "U": 1.84}, "net_spin_moment_μB_per_formula_unit": 0.0}, "list_of_orders": [{"order": "spins opposed in all of the Ni–U pairs at 3.75 Å, all at 5.04 Å and none at 6.21 Å", "energy_meV_per_magnetic_atom": -32}, {"order": "spins opposed in all of the Ni–U pairs at 3.75 Å, all at 5.04 Å and half at 6.21 Å", "energy_meV_per_magnetic_atom": -18.0}, {"order": "the ground state's order (spins opposed in all of the Ni–U pairs at 3.75 Å, all at 5.04 Å and all at 6.21 Å)", "energy_meV_per_magnetic_atom": -17.5}, {"order": "spins opposed in half of the Ni–U pairs at 3.75 Å, all at 5.04 Å and 1/4 at 6.21 Å", "energy_meV_per_magnetic_atom": -15.7}, {"order": "parallel spins", "energy_meV_per_magnetic_atom": 0}]}, "ground_state": {"method": "r²SCAN+U+rVV10", "program": "dft", "energy_above_hull_meV_per_atom": 79}, "notes_on_the_results": {"notes": ["By their coarse meshes of k-points, the list's energies can be several meV off.", "Spins are opposed in all of the Ni–U pairs at 3.69 Å and in all at 5.04 Å. The pairs that Cl bridges at over 140° are Ni–Cl–U at 5.04 Å (178°), all opposed.", "This is the lowest state found from 17 collinear starts. The list's distances and energies, per Ni or U atom, are from rougher runs with fewer k-points, on the structure relaxed from parallel spins. With the two compared states relaxed and with the full k-points, this state lies 56 meV per Ni or U atom below parallel spins. The order that is lowest in the list ends 0.1 meV per Ni or U atom above this one. The list leaves out further states, from −13.5 up.", "This order ends lower than in the list, after a relaxation that strains the crystal by up to 1.8%."]}}